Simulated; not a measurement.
{"formula": "Cr2Ti6O15", "space_group": "P-1", "property": "electric field gradients and quadrupole couplings", "method": {"name": "r²SCAN+U (U = 1 eV on Cr and 1.4 eV on Ti)", "program": "dft", "known_error": "In our tests on 74 crystals, none a known magnet or with a U, 83 quadrupole couplings lay typically 10% from the measured ones, but small ones can be far off, and in four salts with nearly degenerate d orbitals Fe's Mössbauer splittings were mostly 1.6 to 3 times too large."}, "notes": ["The gradients are for atoms at rest. Vzz is the tensor's principal value of largest size. A coupling is the size of eQVzz/h, for the isotope's tabulated quadrupole moment Q (Stone, IAEA, INDC(NDS)-0833, 2021). A site's number counts its element's sites in the structure's order.", "The gradients are those of the magnetic state, whose order, uneven filling of the orbitals or slight distortion can give a site a gradient or an asymmetry that the structure's symmetry forbids. Where it makes a site's atoms differ, the largest is given. An NQR line leaves out the hyperfine field of that order, which would split it.", "The remaining notes are on the crystal's structure and ground state.", "In our tests on oxides, the gap in r²SCAN with a U missed measured ones by 0.5 eV on average, and was about as often too wide as too narrow.", "r²SCAN+U can choose the wrong magnetic order, or give one to a crystal that really has none."], "caution": "Some of these results are doubtful; see the notes after them.", "structure": {"cell": {"a": 5.465, "b": 7.156, "c": 13.34, "alpha": 100.53, "beta": 97.27, "gamma": 108.55}, "sites": [["Cr", "2i", 0.2017, 0.2151, 0.0414], ["Cr", "2i", 0.2122, 0.7134, 0.0397], ["Ti", "2i", 0.1465, 0.9619, 0.8215], ["Ti", "2i", 0.1647, 0.4732, 0.8315], ["Ti", "2i", 0.1644, 0.6003, 0.4318], ["Ti", "2i", 0.1772, 0.1056, 0.4382], ["Ti", "2i", 0.4952, 0.6906, 0.6977], ["Ti", "2i", 0.4966, 0.1864, 0.7001], ["O", "2i", 0.0715, 0.8475, 0.4767], ["O", "2i", 0.0833, 0.2352, 0.8918], ["O", "2i", 0.0856, 0.4518, 0.0821], ["O", "2i", 0.1234, 0.0201, 0.6877], ["O", "2i", 0.1443, 0.6438, 0.2903], ["O", "2i", 0.1918, 0.9423, 0.9726], ["O", "2i", 0.1944, 0.5677, 0.5747], ["O", "2i", 0.2206, 0.1768, 0.1825], ["O", "2i", 0.2348, 0.7317, 0.7796], ["O", "2i", 0.2656, 0.3595, 0.3906], ["O", "2i", 0.4, 0.4357, 0.7429], ["O", "2i", 0.4166, 0.0566, 0.3478], ["O", "2i", 0.4283, 0.6369, 0.948], ["O", "2i", 0.468, 0.2256, 0.5561], ["O", "2i", 0.4892, 0.8515, 0.1619]], "relaxed_in": "r²SCAN+U (U = 1 eV on Cr and 1.4 eV on Ti)", "starting_structure": "a calculated one from the Open Quantum Materials Database"}, "values": {"sites": {"Cr1": {"Vzz_1e21_V_per_m2": 1.0, "asymmetry": 0.92, "isotope": "53Cr", "quadrupole_coupling_size_MHz": 3.62, "highest_NQR_line_MHz": 2.05}, "Cr2": {"Vzz_1e21_V_per_m2": 1.62, "asymmetry": 0.43, "isotope": "53Cr", "quadrupole_coupling_size_MHz": 5.88, "highest_NQR_line_MHz": 3.03}, "Ti1": {"Vzz_1e21_V_per_m2": -2.67, "asymmetry": 0.66, "Vzz_axis": "at 84° to its shortest bond (to O)", "isotope": "49Ti", "quadrupole_coupling_size_MHz": 15.9, "highest_NQR_line_MHz": 3.26}, "Ti2": {"Vzz_1e21_V_per_m2": 2.87, "asymmetry": 0.52, "Vzz_axis": "at 82° to its shortest bond (to O)", "isotope": "49Ti", "quadrupole_coupling_size_MHz": 17.1, "highest_NQR_line_MHz": 3.57}, "Ti3": {"Vzz_1e21_V_per_m2": -2.81, "asymmetry": 0.38, "Vzz_axis": "at 31° to its shortest bond (to O)", "isotope": "49Ti", "quadrupole_coupling_size_MHz": 16.8, "highest_NQR_line_MHz": 3.54}, "Ti4": {"Vzz_1e21_V_per_m2": -2.08, "asymmetry": 0.19, "Vzz_axis": "at 42° to its shortest bond (to O)", "isotope": "49Ti", "quadrupole_coupling_size_MHz": 12.4, "highest_NQR_line_MHz": 2.65}, "Ti5": {"Vzz_1e21_V_per_m2": -1.67, "asymmetry": 0.48, "Vzz_axis": "at 39° to its shortest bond (to O)", "isotope": "49Ti", "quadrupole_coupling_size_MHz": 9.99, "highest_NQR_line_MHz": 2.09}, "Ti6": {"Vzz_1e21_V_per_m2": -2.94, "asymmetry": 0.59, "Vzz_axis": "at 35° to its shortest bond (to O)", "isotope": "49Ti", "quadrupole_coupling_size_MHz": 17.6, "highest_NQR_line_MHz": 3.63}, "O1": {"Vzz_1e21_V_per_m2": -3.11, "asymmetry": 0.84, "isotope": "17O", "quadrupole_coupling_size_MHz": 1.93, "highest_NQR_line_MHz": 0.523}, "O2": {"Vzz_1e21_V_per_m2": -4.16, "asymmetry": 0.12, "isotope": "17O", "quadrupole_coupling_size_MHz": 2.57, "highest_NQR_line_MHz": 0.77}, "O3": {"Vzz_1e21_V_per_m2": 2.6, "asymmetry": 0.97, "isotope": "17O", "quadrupole_coupling_size_MHz": 1.61, "highest_NQR_line_MHz": 0.428}, "O4": {"Vzz_1e21_V_per_m2": -2.71, "asymmetry": 0.97, "isotope": "17O", "quadrupole_coupling_size_MHz": 1.68, "highest_NQR_line_MHz": 0.446}, "O5": {"Vzz_1e21_V_per_m2": -2.91, "asymmetry": 0.69, "isotope": "17O", "quadrupole_coupling_size_MHz": 1.8, "highest_NQR_line_MHz": 0.502}, "O6": {"Vzz_1e21_V_per_m2": 2.66, "asymmetry": 0.77, "isotope": "17O", "quadrupole_coupling_size_MHz": 1.64, "highest_NQR_line_MHz": 0.452}, "O7": {"Vzz_1e21_V_per_m2": -2.97, "asymmetry": 0.72, "isotope": "17O", "quadrupole_coupling_size_MHz": 1.84, "highest_NQR_line_MHz": 0.51}, "O8": {"Vzz_1e21_V_per_m2": -3.91, "asymmetry": 0.76, "isotope": "17O", "quadrupole_coupling_size_MHz": 2.42, "highest_NQR_line_MHz": 0.666}, "O9": {"Vzz_1e21_V_per_m2": -3.73, "asymmetry": 0.47, "isotope": "17O", "quadrupole_coupling_size_MHz": 2.31, "highest_NQR_line_MHz": 0.666}, "O10": {"Vzz_1e21_V_per_m2": -3.16, "asymmetry": 0.81, "isotope": "17O", "quadrupole_coupling_size_MHz": 1.96, "highest_NQR_line_MHz": 0.534}, "O11": {"Vzz_1e21_V_per_m2": -2.9, "asymmetry": 1.0, "isotope": "17O", "quadrupole_coupling_size_MHz": 1.79, "highest_NQR_line_MHz": 0.475}, "O12": {"Vzz_1e21_V_per_m2": -3.39, "asymmetry": 0.75, "isotope": "17O", "quadrupole_coupling_size_MHz": 2.1, "highest_NQR_line_MHz": 0.577}, "O13": {"Vzz_1e21_V_per_m2": -5.13, "asymmetry": 0.59, "isotope": "17O", "quadrupole_coupling_size_MHz": 3.17, "highest_NQR_line_MHz": 0.898}, "O14": {"Vzz_1e21_V_per_m2": -2.97, "asymmetry": 0.69, "isotope": "17O", "quadrupole_coupling_size_MHz": 1.84, "highest_NQR_line_MHz": 0.512}, "O15": {"Vzz_1e21_V_per_m2": -3.58, "asymmetry": 0.96, "isotope": "17O", "quadrupole_coupling_size_MHz": 2.22, "highest_NQR_line_MHz": 0.59}}}, "ground_state": {"method": "r²SCAN+U", "program": "dft", "energy_above_hull_meV_per_atom": 25, "magnetic_order": "antiferromagnetic"}, "notes_on_the_results": {"notes": ["Where the asymmetry is near 1, Vzz's sign and axis say little."]}, "run_times": {"this_property": ["r²SCAN+U single point with electric field gradients (92 atoms, 60 k-points, spin-polarised): 2.5 min on 32 vCPUs (AMD EPYC)."]}}